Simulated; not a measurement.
{"formula": "Ba2Te3", "space_group": "P-1", "property": "Bader charges", "method": {"name": "r²SCAN+rVV10, with Bader's analysis of the density", "program": "our DFT code", "known_error": "In our tests on over 100 crystals, our DFT code's and VASP's mean charges of an element differed by 0.01 e in the median, and by about 0.3 e at most, in perchlorates, where our DFT code's match a calculation with all the electrons."}, "notes": ["Sites are numbered by element in the order of the structure's list, and are given only where an element's atoms differ by 0.05 e or more.", "A Bader charge is not an oxidation state: in a salt it's usually smaller, and in an alloy it also counts how the atoms share the space.", "Our own script averages the atoms' charges, and gives any maximum of the density on a bond between two like atoms of a non-metal or metalloid to those atoms.", "The values leave out spin–orbit coupling.", "The remaining notes are on the crystal's structure and ground state.", "Without spin–orbit coupling, a narrow gap in r²SCAN+rVV10 of a compound of Sb, Te, Hg or Tl can be too wide as well as too narrow."], "values": {"mean_charges_e": {"Ba": 1.41, "Te": -0.94}, "charges_of_unlike_sites_e": {"Te1": -0.65, "Te2": -1.09}, "mean_basin_volumes_Å3": {"Ba": 29.7, "Te": 48.6}}, "structure": {"cell": {"a": 5.289, "b": 5.881, "c": 7.133, "alpha": 84.03, "beta": 78.66, "gamma": 73.53}, "sites": [["Ba", "2i", 0.3325, 0.2874, 0.2334], ["Te", "1a", 0, 0, 0], ["Te", "2i", 0.3014, 0.3077, 0.7226]], "relaxed_in": "r²SCAN+rVV10", "starting_structure": "a calculated one from the Alexandria database"}, "ground_state": {"method": "r²SCAN+rVV10", "program": "our DFT code", "energy_above_hull_meV_per_atom": 72, "magnetic_order": "none"}, "run_times": {"this_property": ["Our DFT code, r²SCAN+rVV10 single point with Bader charges (5 atoms, 210 k-points): 10 s on 16 vCPUs (AMD EPYC)."]}}